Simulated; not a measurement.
{"formula": "BaRhPuO6", "space_group": "P-31c", "property": "magnetic ground state among collinear orders", "method": {"name": "r²SCAN+U (U = 1 eV on Pu)", "program": "dft", "known_error": "Our tests don't give its error for the magnetic order of a compound of Np or Pu, and it can choose the wrong order, or give one to a crystal that really has none."}, "notes": ["The moments are spins alone, and a site's is that within a sphere whose radius is about 0.4 of its atom's shortest bond.", "The values with spin–orbit coupling rest on a further run, with no atom moved and the spins started along c. All the others leave it out. A small change in an actinide's spin doesn't show that the coupling matters little.", "The moments on plutonium are the spins alone, without the orbital moment, which opposes the spin and is usually as large or larger. The real moments on plutonium, and their order, may be quite different, or they may vanish.", "With spin–orbit coupling a gap in r²SCAN+U is usually too narrow, so it needn't be nearer the real one than the gap without."], "caution": "Some of these results are doubtful; see the notes after them.", "structure": {"cell": {"a": 5.249, "c": 11.997}, "sites": [["Ba", "2b", 0, 0, 0], ["Rh", "2c", "1/3", "2/3", 0.25], ["Pu", "2d", "2/3", "1/3", 0.25], ["O", "12i", 0.0018, 0.3633, 0.1554]], "relaxed_in": "r²SCAN+U (U = 1 eV on Pu)", "starting_structure": "a calculated one from the Alexandria database"}, "values": {"magnetic_order": "antiferromagnetic", "kind_of_order_is_decided_in_this_method": false, "net_moment_μB_per_formula_unit": 0.0, "site_moments_μB": {"Rh": [0.13, -0.13], "Pu": [1.56, -1.56], "O": [0.11, -0.11]}, "with_spin_orbit": {"sizes_of_spin_moments_μB": {"Pu": 1.34}}, "without_it_on_the_same_k_points": {"sizes_of_spin_moments_μB": {"Pu": 1.56}}, "list_of_orders": [{"order": "the ground state's order (spins opposed in none of the Pu–Pu pairs at 5.25 Å and all at 6.72 Å)", "energy_meV_per_magnetic_atom": -0.4}, {"order": "spins opposed in none of the Pu–Pu pairs at 5.25 Å and half at 6.72 Å", "energy_meV_per_magnetic_atom": -0.2}, {"order": "parallel spins", "energy_meV_per_magnetic_atom": 0}, {"order": "spins opposed in 2/3 of the Pu–Pu pairs at 5.25 Å and 1/3 at 6.72 Å", "energy_meV_per_magnetic_atom": 3.7}]}, "ground_state": {"method": "r²SCAN+U", "program": "dft", "energy_above_hull_meV_per_atom": 127}, "notes_on_the_results": {"notes": ["By their coarse meshes of k-points, the list's energies can be several meV off.", "The magnetic order is undecided, since the lowest states are too close to rank with confidence. One of them has a net moment of 1.0 μB per formula unit, and the values are for another. Spins are parallel out to 5.25 Å, and opposed in all of the Pu–Pu pairs at 6.72 Å and in all at 8.53 Å. The spins form alternating (001) layers, 6.0 Å apart.", "This is the lowest state found from seven collinear starts. The list's distances and energies, per Pu, are from rougher runs with fewer k-points, on the structure relaxed from parallel spins. With the full k-points, and relaxed only where that promised a gain, this state lies 0.4 meV per Pu below parallel spins. Relaxing this order promised next to no gain, so its structure is the one to which the parallel start relaxed. The list leaves out further states, from +3.9 up.", "The electrons with a U may settle in several states, and this is the lowest that a search found in this cell."]}}